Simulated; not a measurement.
{"formula": "Sr2Zn3InGa4", "space_group": "P-4m2", "property": "orbital make-up of the electronic states", "method": {"name": "r²SCAN, with Löwdin's projections of the states", "program": "our DFT code", "known_error": "In our tests on 61 crystals, our DFT code and VASP agreed within 0.05 eV on a centre and 1 point on a share nine times in ten, but another choice of orbitals often changes a share by 10 to 60% of itself, and typically moves a centre by 0.1 eV, or by 0.3 for an early metal's d and 0.7 for a metal's p."}, "notes": ["Our DFT code projects the states on free atoms' orbitals, made orthogonal by Löwdin's method, and our own script averages over energy, so counts and shares are approximate.", "A shell's centre is the mean energy of the middle 80% of its filled states, over all its element's atoms, and its marks are the means around their 10% and 90% points. Its count includes its share of the bonds, so a formally empty shell has one too.", "In our tests against measurement (in arXiv:1505.05245 and arXiv:2007.11150), r²SCAN put the d states of Zn and Cd 1.6 to 3.2 eV too high.", "Energies are from the Fermi level, and states are counted down to −17 eV. A shell may have gaps between its marks, so its centre is a mean and needn't be a level. Weight in a distant band can pull a mark far out, and the centre too.", "Densities of states are of both spins, and are converged to about 5%, except beside narrow peaks and in dips. Those at the Fermi level are averaged over about 0.1 eV, so beside a steep edge they take in its tail.", "The rest of the states lies in shells that aren't named, such as most elements' outer s, or in no orbital, as between the atoms. Most metals' empty p shells aren't projected on, so their neighbours' counts and shares take in part of that weight.", "The empty d shell of Sr is projected on for the shares, and not for the counts.", "The d shell of Sr is wide enough to take in part of the neighbours' states, so its weight at the Fermi level can be too high.", "These states are calculated without spin–orbit coupling, which would split In 5p."], "structure": {"cell": {"a": 4.338, "c": 11.206}, "sites": [["Sr", "2g", 0, 0.5, 0.2582], ["Zn", "1a", 0, 0, 0], ["Zn", "2g", 0, 0.5, 0.6295], ["In", "1b", 0.5, 0.5, 0], ["Ga", "1c", 0.5, 0.5, 0.5], ["Ga", "1d", 0, 0, 0.5], ["Ga", "2g", 0, 0.5, 0.8537]], "relaxed_in": "r²SCAN", "starting_structure": "a calculated one from the Alexandria database"}, "values": {"filled_shells": {"Zn 3d": {"electrons_per_atom": 9.9, "centre_eV": -7.49, "lower_mark_eV": -7.8, "upper_mark_eV": -7.2}, "In 5s": {"electrons_per_atom": 1.1, "centre_eV": -6.27, "lower_mark_eV": -9.3, "upper_mark_eV": -2.6}, "In 5p": {"electrons_per_atom": 2.4, "centre_eV": -3.57, "lower_mark_eV": -7.8, "upper_mark_eV": -0.8}, "Ga 4s": {"electrons_per_atom": 1.4, "centre_eV": -6.17, "lower_mark_eV": -9.0, "upper_mark_eV": -2.2}, "Ga 4p": {"electrons_per_atom": 2.9, "centre_eV": -2.53, "lower_mark_eV": -6.8, "upper_mark_eV": -0.5}}, "states_at_the_fermi_level_per_eV_per_atom": 0.29, "mean_states_per_eV_per_atom_in_ranges_from_the_fermi_level": {"−1.5 to 0 eV": 0.44, "−0.3 to 0 eV": 0.33, "0 to 0.3 eV": 0.31, "0 to 1.5 eV": 0.22}, "shares_at_the_fermi_level_percent": {"Ga 4p": 55, "Sr 4d": 21, "Ga 4s": 5, "In 5p": 5, "Zn 3d": 1, "In 5s": 1, "the rest": 11}, "states_at_the_fermi_level_per_eV_per_atom_of_its_element": {"Sr 4d": 0.31, "Zn 3d": 0.012, "In 5s": 0.031, "In 5p": 0.15, "Ga 4s": 0.039, "Ga 4p": 0.4}}, "ground_state": {"method": "r²SCAN", "program": "our DFT code", "energy_above_hull_meV_per_atom": 22, "magnetic_order": "none"}, "notes_on_the_results": {"notes": ["Within 1.5 eV of the Fermi level the density of states, per eV and atom and averaged over about 0.1 eV, is highest (0.58) at −1.35 eV. It stays above half of that from −2.33 to +0.33 eV, which reaches beyond those 1.5 eV. Within 1.5 eV of the Fermi level it is lowest (0.13) at +1.25 eV."]}, "run_times": {"this_property": ["Our DFT code, r²SCAN single point with density of states, 2 runs (10 atoms, 256 k-points, 1,350-point k-mesh for the density of states): 29 to 31 s each on 16 vCPUs (AMD EPYC).", "Of these, the runs added for the analysis of the shells (methods run: r²SCAN) used 8.3 vCPU-minutes.", "Of these, the runs added for the analysis of the Fermi level (methods run: r²SCAN) used 7.7 vCPU-minutes.", "A calculation may also rest on runs that weren't added for it."]}}